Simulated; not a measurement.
{"formula": "Ni(NO3)2·4H2O", "space_group": "P-1", "property": "effective masses", "method": {"name": "r²SCAN+U+rVV10 without spin–orbit coupling or phonons, as the bare bands' conductivity masses, averaged over each edge's carriers at 300 K", "program": "The DFT code and BoltzTraP2 26.3.1"}, "notes": ["A carrier's mass is the harmonic mean over directions.", "The distance to the next band is the least at one k-point, among the states within 0.1 eV of the edge.", "A density-of-states mass is that of one band with both spins which would hold as many carriers.", "The moments are held in their order, which a real crystal may have lost at 300 K. Another order, even of nearly the same energy, can halve or double a heavy mass.", "Values are capped at 50 mₑ. A heavier mass is only rough, and the interpolation's noise can make it far too light.", "These masses can depend strongly on the U, and with the same U two codes differed by a quarter in one of our tests. Real carriers in such a crystal may hop as small polarons, which are left out.", "Coordinates of k are in the reciprocal axes of the conventional cell.", "The remaining notes are on the crystal's structure and ground state.", "In our tests on oxides of divalent Mn or Ni, the gap in r²SCAN with a U was mostly too narrow, by up to 1.8 eV.", "r²SCAN+U+rVV10 can choose the wrong magnetic order, or give one to a crystal that really has none."], "caution": "Some of these results are doubtful; see the notes after them.", "values": {"electron_mass_mₑ": 5.5, "electron_masses_by_direction_mₑ": {"at 7° from [110]": 2.8, "at 26° from [1−10]": 9.0, "at 6° from the normal to the ab plane": 13}, "electron_density_of_states_mass_mₑ": 6.9, "effective_density_of_conduction_states_at_300_K_per_cm3": 4.5e+20, "conduction_bottom_at": "near k = (0.13, 0.43, 0.23)", "distance_to_the_next_conduction_band_of_its_spin_eV": 0.06, "distance_to_the_conduction_bottom_of_the_other_spin_eV": 0.0, "hole_mass_mₑ": 4.6, "hole_masses_by_direction_mₑ": {"at 14° from b": 1.9, "at 16° from the normal to the bc plane": 8.6, "normal to the ab plane": "over 50"}, "hole_density_of_states_mass_mₑ": 3.9, "effective_density_of_valence_states_at_300_K_per_cm3": 1.9e+20, "valence_top_at": "Γ", "distance_to_the_next_valence_band_of_its_spin_eV": 0.12, "distance_to_the_valence_top_of_the_other_spin_eV": 0.3}, "structure": {"cell": {"a": 5.404, "b": 7.4, "c": 9.986, "alpha": 67.76, "beta": 78.6, "gamma": 78.42}, "sites": [["N", "2i", 0.1697, 0.2797, 0.0994], ["N", "2i", 0.3472, 0.2039, 0.4109], ["H", "2i", 0.0552, 0.7054, 0.4555], ["H", "2i", 0.2625, 0.3084, 0.7545], ["H", "2i", 0.2262, 0.7249, 0.2178], ["H", "2i", 0.2451, 0.6219, 0.1021], ["H", "2i", 0.2405, 0.8602, 0.4106], ["H", "2i", 0.3038, 0.9401, 0.7716], ["H", "2i", 0.2126, 0.5273, 0.7508], ["H", "2i", 0.4562, 0.9734, 0.8736], ["Ni", "1a", 0, 0, 0], ["Ni", "1h", 0.5, 0.5, 0.5], ["O", "2i", 0.0599, 0.666, 0.8746], ["O", "2i", 0.1588, 0.7327, 0.1318], ["O", "2i", 0.188, 0.1212, 0.391], ["O", "2i", 0.2275, 0.7325, 0.4063], ["O", "2i", 0.2397, 0.1199, 0.0696], ["O", "2i", 0.2637, 0.3305, 0.4753], ["O", "2i", 0.296, 0.0213, 0.8304], ["O", "2i", 0.3393, 0.3678, 0.1011], ["O", "2i", 0.3261, 0.4351, 0.7103], ["O", "2i", 0.4218, 0.8292, 0.626]], "relaxed_in": "r²SCAN+U+rVV10 (U = 2.4 eV on Ni)", "starting_structure": "a calculated one from the Materials Project"}, "ground_state": {"method": "r²SCAN+U+rVV10", "program": "dft", "energy_above_hull_meV_per_atom": 0, "magnetic_order": "ferromagnetic", "kind_of_order_is_decided_in_this_method": false}, "notes_on_the_results": {"notes": ["Holes, whose edge lies at Γ: 1.85 mₑ at 14° from b, 8.63 at 16° from the normal to the bc plane and 510 normal to the ab plane, with a harmonic mean of 4.56. Their density-of-states mass, that of one band with both spins which would hold as many carriers as all their valleys do, is 3.88 mₑ. At the edge's own wavevector, the next band of its spin lies 0.21 eV lower. Among the states within 0.1 eV of the edge, that vertical distance falls to about 0.12 eV. The other spin's edge lies about 0.30 eV lower.", "The remaining notes are on the crystal's structure and ground state.", "The magnetic order is undecided, since the lowest states are too close to rank with confidence.", "The gap depends on the order: in r²SCAN+U+rVV10 and on the same k-points, another state, with opposed spins and no net moment, has a gap that is 0.10 eV wider."], "on_the_method": {"known_error": "We have no test on magnets or on crystals of molecules or on bands as narrow as its electrons' and holes', whose masses depend strongly on the functional and the U, and whose real carriers often hop as small polarons."}}, "run_times": {"this_property": ["r²SCAN+U+rVV10 single point with band energies, 6 runs (42 atoms, 120 k-points, spin-polarised): from 23 s (bands at 1 k-point) to 95 s (bands at 289 k-points) on 16 vCPUs (AMD EPYC), summing to 6.1 min.", "BoltzTraP2, band interpolation and Boltzmann transport (42 atoms, 15 bands, 395 irreducible k-points): 7 s on 4 vCPUs (AMD EPYC).", "Together these used 98 vCPU-minutes."]}}